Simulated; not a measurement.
{"formula": "Sr2Cu(BO3)2", "space_group": "P2_1/c", "property": "dielectric response", "method": {"name": "r²SCAN finite displacements for the vibrations and the Born charges, by forces and Berry phases, and HSE06 perturbation theory for the electronic permittivity, at 0 K, in its magnetic order", "program": "dft", "known_error": "In our tests of this method on magnetic insulators in which HSE06 gave a value, most of them with a U, the electronic permittivity was typically 5% from the measured one (12 crystals, whose mean errors reached 10%), and the static one typically 7% (15, many measured at room temperature, whose mean errors reached 21%)."}, "notes": ["Perturbation theory here doesn't take r²SCAN with spin, so the electronic permittivity is HSE06's, on the same structure.", "The indices and the reflectance, at normal incidence, hold well below the gap and above the vibrations, and the polarisability is by Clausius and Mossotti's relation. A single permittivity is a mean over directions, and the single index and the reflectance follow from the mean electronic permittivity. The principal indices are listed lowest first, and the birefringence is their spread.", "Tensors have x along a and y in the plane of a and b, and a Born tensor is that of the atom at its site's listed position, with a row for each direction of the field. An element's sites are numbered in the structure's order.", "The listed frequencies are harmonic, at Γ and transverse, with each degenerate set given once. Stability away from Γ wasn't calculated.", "The remaining notes are on the crystal's structure and ground state.", "r²SCAN can choose the wrong magnetic order, or give one to a crystal that really has none."], "caution": "The crystal's structure or ground state is in some doubt; see the notes after the results.", "structure": {"cell": {"a": 5.727, "b": 8.822, "c": 6.011, "beta": 116.65}, "sites": [["Sr", "4e", 0.3287, 0.1047, 0.6614], ["Cu", "2a", 0, 0, 0], ["B", "4e", 0.1971, 0.7481, 0.3396], ["O", "4e", 0.0353, 0.1864, 0.1853], ["O", "4e", 0.2058, 0.5941, 0.8186], ["O", "4e", 0.4116, 0.6632, 0.3846]], "relaxed_in": "r²SCAN", "starting_structure": "a measured one from the Crystallography Open Database"}, "values": {"static_permittivity": 7.84, "electronic_permittivity": 3.05, "ionic_permittivity": 4.79, "refractive_index": 1.75, "principal_refractive_indices": [1.712, 1.726, 1.797], "birefringence": 0.085, "reflectance_below_the_gap": 0.074, "electronic_polarisability_Å3_per_formula_unit": 13.1, "static_permittivity_tensor": [[8.14, 0, -0.38], [0, 8.12, 0], [-0.38, 0, 7.26]], "electronic_permittivity_tensor": [[2.94, 0, 0.02], [0, 3.23, 0], [0.02, 0, 2.97]], "born_charges_e": [{"site": "Sr", "mean": 2.5, "tensor": [[2.48, 0.14, 0.1], [-0.08, 2.46, 0.14], [0.1, 0.05, 2.55]]}, {"site": "Cu", "mean": 1.7, "tensor": [[0.8, -0.43, -0.02], [-0.51, 2.19, -0.11], [-0.01, -0.09, 2.09]]}, {"site": "B", "mean": 2.05, "tensor": [[2.65, 0, 0.22], [0.48, 2.75, -0.1], [-0.11, -0.66, 0.74]]}, {"site": "O1", "mean": -1.72, "tensor": [[-2.02, 0.31, -0.07], [0.51, -1.84, -0.17], [0.11, -0.24, -1.29]]}, {"site": "O2", "mean": -1.8, "tensor": [[-1.4, 0.09, -0.06], [0.08, -2.49, -0.23], [0.05, -0.5, -1.52]]}, {"site": "O3", "mean": -1.87, "tensor": [[-2.11, 0.39, -0.19], [0.22, -1.97, 0.12], [-0.14, 0.29, -1.53]]}], "infrared_active_frequencies_cm-1": [95, 104, 136, 144, 145, 155, 163, 166, 181, 200, 214, 231, 252, 267, 276, 278, 302, 370, 381, 427, 430, 596, 603, 623, 626, 709, 767, 919, 924, 1177, 1189, 1293, 1295], "permittivity_that_each_adds": [0.01, 0.0, 0.13, 0.7, 0.0, 0.52, 0.0, 0.37, 0.08, 0.07, 0.77, 0.29, 0.3, 0.17, 0.08, 0.29, 0.03, 0.06, 0.26, 0.03, 0.07, 0.0, 0.02, 0.0, 0.02, 0.11, 0.0, 0.0, 0.0, 0.2, 0.04, 0.02, 0.14], "other_optical_frequencies_cm-1": [77, 120, 122, 133, 151, 159, 162, 165, 190, 213, 234, 253, 254, 293, 295, 339, 395, 419, 576, 603, 608, 615, 703, 766, 902, 926, 1169, 1279, 1320, 1320], "highest_polar_longitudinal_frequency_cm-1": 1395}, "ground_state": {"method": "r²SCAN", "program": "dft", "energy_above_hull_meV_per_atom": 0, "magnetic_order": "ferromagnetic", "kind_of_order_is_decided_in_this_method": false}, "notes_on_the_results": {"notes": ["Of the 4.79 that the ions add to the mean permittivity, 0.77 comes from the vibration at 214 cm⁻¹ (kinetic energy 65% O, 13% Cu and 13% Sr), 0.70 from that at 144 cm⁻¹ (49% Sr, 33% Cu and 16% O) and 0.52 from that at 155 cm⁻¹ (40% Sr, 34% Cu and 22% O). The lowest vibration that adds 0.1 or more is at 136 cm⁻¹ (44% Sr, 36% O and 19% Cu), and adds 0.13. The polar vibrations' mean frequency, weighted by what each adds and taken over inverse squares, is 201 cm⁻¹.", "The lowest optical vibration's kinetic energy is 46% Sr and 45% O, and the highest one's 72% B and 28% O.", "The structure's symmetry forbids piezoelectricity.", "For comparison, the crystal was relaxed again and calculated wholly in PBEsol, with a U of 7 eV on Cu. Its volume there is 0.9% smaller. That gives a mean electronic permittivity of 3.55 and a static one of 8.64, with the lowest vibration at 77 cm⁻¹. That relaxation, and any run in PBEsol with phonons or Berry phases, count in this record's times, but not in its values.", "The remaining notes are on the crystal's structure and ground state.", "The magnetic order is undecided, since the lowest states are too close to rank with confidence.", "The gap depends on the order: in r²SCAN and on the same k-points, another state, with opposed spins and no net moment, has a gap that is 0.13 eV wider.", "Without a U, the gap in r²SCAN of a compound with moments on an open d shell can be several times too narrow."]}, "run_times": {"this_property": ["r²SCAN finite-difference Γ-point phonons with their ground state (22 atoms, 60 k-points, spin-polarised): 15 min on 16 vCPUs (AMD EPYC).", "r²SCAN single point with Berry-phase polarisation, 34 runs (22 atoms, 100 k-points, spin-polarised): 52 s to 1.8 min each on 16 vCPUs (AMD EPYC), summing to 51 min.", "HSE06 single point (22 atoms, 18 k-points, spin-polarised): 30 s on 16 vCPUs (AMD EPYC).", "HSE06 DFPT permittivity and Born charges with their ground state (22 atoms, 18 k-points, spin-polarised): 12 min on 32 vCPUs (AMD EPYC).", "PBEsol+U single point, 4 runs (22 atoms, spin-polarised): from 11 s (24 k-points, light settings) to 15 s (40 k-points) on 4 vCPUs (AMD EPYC), summing to 52 s.", "PBEsol+U single point (22 atoms, 144 k-points, spin-polarised): 15 s on 16 vCPUs (AMD EPYC).", "PBEsol+U search for the lowest filling of the orbitals, 2 runs (22 atoms, 12 k-points, spin-polarised, light settings): 9 to 42 s each on 4 vCPUs (AMD EPYC).", "PBEsol+U relaxation (22 atoms, 40 k-points, spin-polarised, 6 steps): 17 s on 16 vCPUs (AMD EPYC).", "PBEsol+U single point with band energies, 3 runs (22 atoms, 144 k-points, spin-polarised): from 16 s (bands at 20 k-points) to 28 s (bands at 94 k-points) on 16 vCPUs (AMD EPYC), summing to 61 s.", "PBEsol+U DFPT Γ-point phonons, permittivity and Born charges with their ground state (22 atoms, 60 k-points, 240-point k-mesh for the field's response in a reduced basis, spin-polarised): 19 min on 16 vCPUs (AMD EPYC).", "Together these used 30 vCPU-hours."]}}